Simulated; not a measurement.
{"formula": "LaYAuGa", "space_group": "F-43m", "property": "Mössbauer parameters", "of": {"nucleus": "197Au"}, "method": {"name": "r²SCAN", "program": "dft", "known_error": "In our tests on ten salts, and no alloy, its splittings missed the measured ones by 0.4 mm/s on average, and by as much where they were small."}, "notes": ["The parameters are for atoms at rest. They are calculated with harder PAW data than usual. Velocities are for the γ ray of 77.3 keV.", "The line was fitted to shifts from −1.47 to +2.45 mm/s, so one outside that range may be further off.", "The values leave out spin–orbit coupling."], "structure": {"cell": {"a": 7.398}, "sites": [["La", "4a", 0, 0, 0], ["Y", "4b", 0.5, 0.5, 0.5], ["Au", "4c", 0.25, 0.25, 0.25], ["Ga", "4d", 0.75, 0.75, 0.75]], "relaxed_in": "r²SCAN", "starting_structure": "a calculated one from the Alexandria database"}, "values": {"sites": {"Au": {"isomer_shift_mm_per_s": null, "quadrupole_splitting_mm_per_s": 0}}}, "ground_state": {"method": "r²SCAN", "program": "dft", "energy_above_hull_meV_per_atom": 115, "magnetic_order": "none"}, "notes_on_the_results": {"notes": ["At Au the isomer shift comes out as +5.93 mm/s.", "By Löwdin's projections, Au's d orbitals hold 9.61 electrons. These counts move charge from anions to cations, so they compare only between sites with like neighbours, and to about 0.03 electron.", "The isomer shift is against a source in Pt, from the density at the nucleus by a straight line that is fitted to the measured shifts of 12 sites. It misses those by nearly a fifth of their range, so the shift isn't given as a value."]}, "run_times": {"this_property": ["r²SCAN single point with electric field gradients, 2 runs (4 atoms, 800 eV cutoff): 98 s (16×16×16 k-mesh) and 3.3 min (22×22×22 k-mesh) on 4 vCPUs (Intel Xeon).", "r²SCAN single point (4 atoms, 13×13×13 k-mesh): 27 s on 4 vCPUs (Intel Xeon).", "Together these used 22 vCPU-minutes."]}}